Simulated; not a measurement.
{"formula": "HgCd3Cl8", "space_group": "R-3m", "property": "point defect", "of": {"defect": "Cd vacancy"}, "method": {"name": "HSE06 supercell at one k-point, with the atoms held where r²SCAN+rVV10 left them after a search in PBEsol, and corrected for its size", "program": "VASP 6.6.1, with our DFT code for the band gap and the permittivities, and pydefect 0.10.1 for the correction", "known_error": "This sort of defect wasn't checked systematically, but donors' levels deeper than 0.1 eV were 0.3 eV from measured ones on average, and anion vacancies' 0.5 eV; it binds localised holes less deeply than our study in r²SCAN, by up to 2 eV in the widest gaps."}, "notes": ["Charges from +4 to −2 were calculated, in a supercell of 48 atoms whose images lie 10.6 Å apart. There, at one mean-value k-point, away from Γ, VASP relaxed 39 defect structures with PBEsol, and then, with r²SCAN+rVV10, the best at each charge that the defect held. A relaxation stops, often at its first step in the second functional, once it is predicted to gain under 4 meV more in the first or 8 meV in the second, and that gain is counted. One that runs out of steps may have up to 50 meV left. The size correction (after Kumagai and Oba) uses a static permittivity of 4.0 to 8.5 by axis.", "At a charge of 0 or above, the vacancy's holes can bond the anions around it in many ways. So further starting structures brought those anions together, or moved one towards the empty site. The most promising new structures, if any, were also relaxed in r²SCAN+rVV10, and count where it finds them clearly lower. A still lower one isn't ruled out.", "Only the nearest neighbours are listed, so longer bonds may be left out.", "The remaining notes are on the crystal's structure and ground state.", "The gap of a halide in r²SCAN+rVV10 is typically 25 to 35% too narrow, by our tests."], "caution": "Some of these results are doubtful; see the notes after them.", "values": {"host_band_gap_eV": 3.78, "stable_charges": [1, 0, -2], "transition_levels": [{"charges": "+1/0", "above_valence_band_eV": 0.29, "below_conduction_band_eV": 3.49}, {"charges": "0/-2", "above_valence_band_eV": 1.52, "below_conduction_band_eV": 2.26}]}, "structure": {"cell": {"a": 7.7, "c": 17.432}, "sites": [["Hg", "3a", 0, 0, 0], ["Cd", "9e", 0.5, 0, 0], ["Cl", "6c", 0, 0, 0.2511], ["Cl", "18h", 0.1641, 0.8359, 0.5838]], "relaxed_in": "r²SCAN+rVV10", "starting_structure": "a calculated one from the Alexandria database"}, "ground_state": {"method": "r²SCAN+rVV10", "program": "our DFT code", "energy_above_hull_meV_per_atom": 8, "magnetic_order": "none"}, "notes_on_the_results": {"notes": ["VASP then ran HSE06 on five of the defect's structures and on the perfect cell, with the atoms held. Those are the states that were stable in r²SCAN or might become so, and the hybrid hasn't tested any other charge. The valence-band top is the perfect cell's highest level, moved by r²SCAN's step from its k-point to the true top, and the gap of 3.8 eV is HSE06's by our DFT code. These values leave out spin–orbit coupling, which narrows the ground state's gap by 0.04 eV.", "As the Fermi level rises through the gap, the defect's charge goes from +1 to 0, then −2. (+1/0) lies 0.29 eV above the valence-band top and 3.49 eV below the conduction-band bottom. (0/−2) lies 1.52 eV above the valence-band top and 2.26 eV below the conduction-band bottom. It takes more than one electron at once (negative U), and there the charge −1 lies 0.31 eV higher.", "Counting from the valence-band top, the study from r²SCAN+rVV10's energies, in the same gap, has (+1/0) at 0.52 eV; (0/−1) unsettled at 0.84 eV; (−1/−2) at 1.90 eV. That study's energy at a charge of −1 isn't plain r²SCAN's, whose self-interaction tends to spread a carrier. The trapped hole's energy is taken from its orbital, as calculated in the same structure without that carrier.", "At a charge of −2, its 6 nearest Cl (at first 2.64 Å away) move about 0.2 Å outwards. At a charge of 0, one Cl atom nearby moves 2.1 Å, into the empty site, and then has 1 Cl at 2.05 Å. At a charge of +1, with one unpaired electron and 93% of the atoms' spin on three Cl, one Cl atom nearby moves 2.3 Å, into the empty site, and then has 2 Cl at 2.11 to 2.52 Å.", "At a charge of 0, HSE06 leaves a force of 0.9 eV/Å, net of any in the perfect cell, on an atom, so that state might gain up to some tenths of an eV by relaxing. With self-interaction taken out, the study in r²SCAN traps a hole 1.90 eV from the valence-band top, at a charge of −1. Methods can differ by half an eV or more on such a carrier, even on one structure.", "In the study in r²SCAN, the last hole at a charge of +1 is bound hardly more deeply, if at all, than one that traps itself in the perfect crystal, which gains 0.43 eV with its self-interaction avoided. So it may belong or pass to the host, and that charge may not be stable. HSE06 often makes so wide a gap too narrow, by a few tenths of an eV or, in the widest, by over 2 eV, so levels may lie further from one edge or both than is given, and one just inside the true gap may be missed."]}, "run_times": {"this_property": ["Our DFT code, r²SCAN single point, 2 runs (12 atoms): 9 s (50 k-points) and 17 s (5×5×5 k-mesh) on 4 vCPUs (Intel Xeon).", "Our DFT code, r²SCAN single point with band energies, 3 runs (12 atoms): from 5 s (50 k-points, bands at 4 k-points) to 10 s (50 k-points, bands at 49 k-points) on 4 vCPUs, summing to 23 s.", "Our DFT code, HSE06 single point with band energies (12 atoms, 50 k-points, bands at 1 k-point): 35 s on 16 vCPUs (AMD EPYC).", "Our DFT code, r²SCAN DFPT Γ-point phonons, permittivity and Born charges with their ground state (12 atoms, 4×4×4 k-mesh, further k-points of its own for the field's response): 29 s on 16 vCPUs (AMD EPYC).", "pydefect, finite-size charge corrections, 48 runs: 2 to 4 s each on 4 vCPUs, summing to 2.1 min.", "Its runs, timed or not, include those on the perfect crystal, and the semilocal search for the defect's structures."]}}